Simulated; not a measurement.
{"formula": "C9H13EuN4O9", "space_group": "P-1", "property": "relaxed structure and formation energy", "method": {"name": "r²SCAN+rVV10", "program": "dft", "known_error": "On molecular and organic crystals with hydrogen in our tests, none with a Hubbard U, it put 14 formation energies 0.1 eV per atom below their measured enthalpies, and made volumes 5% too small, on average. Its competing phases and elements may have used any of our builds. Put on one zero, their energies agreed within 0.13 meV per atom in nine of ten, but about one magnetic run in fifty ended in another state."}, "notes": ["The hull is built from a list of measured and predicted phases of these elements, in the same method. Most of those were relaxed by a learned potential and then loosely by DFT, which in a few left the potential's cell as it was.", "The states at the Fermi level are averaged over about 0.1 eV.", "The formation energy leaves out zero-point energy, which matters with so much hydrogen.", "An organic compound can lie far above the hull and still keep, since its bonds change only over high barriers.", "The groups are judged by their atoms' distances, and leave out bonds to metals.", "A label such as C1 counts that element's sites, in the structure's order.", "Our list of phases has no other structure of this formula, so none was compared.", "r²SCAN can make the volume of a compound of divalent Eu 5% too small. It also binds trivalent Eu too weakly, by about 0.6 eV for each Eu atom beyond its usual error, in our test against measurement."], "caution": "Some of these results are doubtful; see the notes after them.", "structure": {"cell": {"a": 7.798, "b": 9.658, "c": 10.328, "alpha": 117.95, "beta": 106.82, "gamma": 94.99}, "sites": [["Eu", "2i", 0.215, 0.2074, 0.3083], ["C", "2i", 0.0087, 0.5846, 0.2715], ["C", "2i", 0.0187, 0.1941, 0.9522], ["C", "2i", 0.0504, 0.7022, 0.2352], ["C", "2i", 0.0632, 0.3131, 0.905], ["C", "2i", 0.1379, 0.5956, 0.4164], ["C", "2i", 0.1495, 0.5447, 0.8281], ["C", "2i", 0.2207, 0.4425, 0.0048], ["C", "2i", 0.2666, 0.5577, 0.9664], ["C", "2i", 0.4322, 0.6917, 0.0735], ["O", "2i", 0.0747, 0.1197, 0.4471], ["O", "2i", 0.1244, 0.8702, 0.8244], ["O", "2i", 0.1341, 0.9146, 0.1294], ["O", "2i", 0.1378, 0.2108, 0.0741], ["O", "2i", 0.1569, 0.4666, 0.4136], ["O", "2i", 0.2213, 0.7372, 0.535], ["O", "2i", 0.4416, 0.0829, 0.4067], ["O", "2i", 0.4442, 0.3856, 0.5771], ["O", "2i", 0.4966, 0.2759, 0.2595], ["N", "2i", 0.3287, 0.1446, 0.7212], ["N", "2i", 0.3422, 0.1048, 0.8283], ["N", "2i", 0.4695, 0.272, 0.7792], ["N", "2i", 0.4903, 0.2047, 0.9586], ["H", "2i", 0.0385, 0.8491, 0.5415], ["H", "2i", 0.1473, 0.1191, 0.5423], ["H", "2i", 0.1551, 0.9093, 0.936], ["H", "2i", 0.1719, 0.8043, 0.3147], ["H", "2i", 0.1778, 0.6361, 0.7988], ["H", "2i", 0.2045, 0.9532, 0.8203], ["H", "2i", 0.3078, 0.4525, 0.1131], ["H", "2i", 0.4285, 0.9684, 0.3417], ["H", "2i", 0.3858, 0.7322, 0.6769], ["H", "2i", 0.4469, 0.5006, 0.6331], ["H", "2i", 0.4606, 0.3482, 0.6535], ["H", "2i", 0.4285, 0.8628, 0.5604], ["H", "2i", 0.4954, 0.2394, 0.1523]], "relaxed_in": "r²SCAN+rVV10", "before_relaxation": {"source": "a measured one from the Crystallography Open Database", "space_group": "P-1", "cell": {"a": 7.981, "b": 9.749, "c": 10.415, "alpha": 116.8, "beta": 107.37, "gamma": 95.67}, "sites": [["Eu", "2i", 0.2082, 0.204, 0.3045], ["C", "2i", 0.0105, 0.5808, 0.2683], ["C", "2i", 0.0208, 0.1939, 0.9517], ["C", "2i", 0.0513, 0.6984, 0.233], ["C", "2i", 0.0635, 0.3143, 0.9056], ["C", "2i", 0.1406, 0.5885, 0.4108], ["C", "2i", 0.1475, 0.5461, 0.8299], ["C", "2i", 0.2196, 0.4413, 0.0033], ["C", "2i", 0.2642, 0.5565, 0.965], ["C", "2i", 0.4301, 0.69, 0.0722], ["O", "2i", 0.0765, 0.1289, 0.4514], ["O", "2i", 0.1228, 0.8731, 0.8234], ["O", "2i", 0.1269, 0.9181, 0.1334], ["O", "2i", 0.1341, 0.2126, 0.0754], ["O", "2i", 0.1607, 0.4592, 0.4045], ["O", "2i", 0.2227, 0.725, 0.5288], ["O", "2i", 0.4319, 0.0772, 0.3991], ["O", "2i", 0.4344, 0.3777, 0.5694], ["O", "2i", 0.4857, 0.2748, 0.262], ["N", "2i", 0.3339, 0.1468, 0.7249], ["N", "2i", 0.3463, 0.1087, 0.8321], ["N", "2i", 0.4754, 0.2737, 0.782], ["N", "2i", 0.4937, 0.2095, 0.9628], ["H", "2i", 0.012, 0.854, 0.542], ["H", "2i", 0.139, 0.123, 0.524], ["H", "2i", 0.157, 0.899, 0.91], ["H", "2i", 0.16, 0.782, 0.296], ["H", "2i", 0.17, 0.619, 0.803], ["H", "2i", 0.179, 0.936, 0.826], ["H", "2i", 0.295, 0.447, 0.092], ["H", "2i", 0.404, 0.98, 0.333], ["H", "2i", 0.415, 0.72, 0.684], ["H", "2i", 0.441, 0.463, 0.613], ["H", "2i", 0.459, 0.351, 0.638], ["H", "2i", 0.47, 0.888, 0.565], ["H", "2i", 0.48, 0.24, 0.177]]}}, "values": {"formation_energy_eV_per_atom": -0.769, "energy_above_hull_meV_per_atom": 157, "cohesive_energy_eV_per_atom": 4.85, "band_gap_eV": 0.0, "states_at_fermi_level_per_eV_per_atom": 0.15, "unenhanced_sommerfeld_coefficient_mJ_per_K2_per_mol_of_atoms": 0.36, "density_g_per_cm3": 2.48, "volume_Å3_per_atom": 8.81, "magnetic_order": "ferromagnetic", "kind_of_order_is_decided_in_this_method": false, "net_moment_μB_per_formula_unit": 6.03, "covalent_groups_of_non_metals_per_formula_unit": {"C9H3N4O4": 1, "H2O": 5}, "dimensions_of_bonding": 1, "is_polar": false, "nearest_neighbours_Å": {"O–H": 0.96, "C–H": 1.08, "C–O": 1.26, "N–N": 1.31, "C–N": 1.34, "C–C": 1.39, "Eu–O": 2.33}, "neighbours": {"Eu": "8 O at 2.33 to 2.49 Å", "C1, C4 and C8": "3 C at 1.39 to 1.49 Å", "C2 and C5": "2 O at 1.26 to 1.27 Å (124 to 125° apart) and 1 C at 1.49 Å", "C3, C6 and C7": "1 H at 1.08 Å and 2 C at 1.39 to 1.40 Å (C–C–C 120 to 121°)", "C9": "2 N at 1.34 Å and 1 C at 1.45 Å", "O1, O2, O7, O8 and O9": "2 H at 0.96 to 1.00 Å (106 to 109° apart) and 1 Eu at 2.42 to 2.49 Å", "O3, O4 and O5": "1 C at 1.26 to 1.27 Å and 1 Eu at 2.33 to 2.43 Å", "O6": "1 C at 1.27 Å", "N1 and N2": "2 N at 1.31 to 1.33 Å (109 to 110° apart)", "N3 and N4": "1 N at 1.33 Å and 1 C at 1.34 Å (N–N–C 105°)", "H1, H10 and H12": "1 O at 0.98 Å, facing 1 O at 1.81 to 1.86 Å (O–H···O 160 to 168°)", "H2, H11 and H13": "1 O at 0.99 Å, facing 1 N at 1.76 to 1.86 Å (O–H···N 167 to 175°)", "H3": "1 O at 0.97 Å, facing 1 O at 2.03 Å (O–H···O 157°)", "H4, H5 and H7": "1 C at 1.08 Å", "H6": "1 O at 1.00 Å, facing 1 N at 1.69 Å (O–H···N 175°)", "H8": "1 O at 0.96 Å, facing 1 N at 2.37 Å (O–H···N 124°)", "H9": "1 O at 1.00 Å, facing 1 O at 1.67 Å (O–H···O 163°)"}, "lowest_mixture_of_other_formulas": [{"formula": "NH4HCO3", "space_group": "Pccn", "share_of_atoms": 0.347, "formation_energy_eV_per_atom": -0.965, "structure_is_from": "the Materials Project"}, {"formula": "NH4CH2O2N", "space_group": "Ibam", "share_of_atoms": 0.344, "formation_energy_eV_per_atom": -0.731, "structure_is_from": "the Materials Project"}, {"formula": "C", "share_of_atoms": 0.156}, {"formula": "EuCO3", "space_group": "Pnma", "share_of_atoms": 0.139, "formation_energy_eV_per_atom": -2.442, "structure_is_from": "the Materials Project"}, {"formula": "N2", "space_group": "P4_2/mnm", "share_of_atoms": 0.014, "formation_energy_eV_per_atom": -0.047, "structure_is_from": "the Materials Project"}], "energy_above_that_mixture_meV_per_atom": 157}, "measured": ["Measured at an unlisted temperature: a = 7.981 Å, b = 9.749 Å, c = 10.415 Å, α = 116.80°, β = 107.37° and γ = 95.67° (Jia et al., CrystEngComm, 2015; COD 7220810). The relaxed volume is 4.4% smaller. In the measured cell, the relaxed fractional coordinates put every atom but H within 0.11 Å of its measured place, and every H within 0.37 Å. A measured place of H is often rough, above all where it was found with X-rays, which hardly see H and put it too near the atom that it is bonded to."], "notes_on_the_results": {"notes": ["DFT reaches this structure both by itself and after a learned potential has taken the relaxation's first steps. No distortion of lower symmetry was looked for, except any that an order of spins or orbitals brings, so the crystal may be unstable against one.", "The strongest bonds, judged by their lengths, form chains, and the shortest contact between those is O–H at 1.67 Å. Between atoms other than H it is O–O at 2.64 Å.", "The formation energy is relative to distorted bcc Eu (antiferromagnetic in r²SCAN+rVV10), graphite, O₂ molecules, N₂ molecules and H₂ molecules.", "Its Eu has a moment of about 6 μB, which marks it as trivalent, or nearly so. The real trivalent ion has no moment in its ground state, since its orbital moment, which is left out here, cancels its spin. r²SCAN+rVV10 also puts its one empty majority-spin 4f level at or just above the Fermi level, which closes any real gap or makes it far too narrow.", "The magnetic order is undecided, since the lowest states are too close to rank with confidence.", "Any gap is under 0.05 eV. Its Fermi level lies about 0.1 eV below a gap of about 3.1 eV, with 2 holes between them for every 72 atoms. A functional without exact exchange, or a high symmetry, can spread out a carrier that the real crystal traps. r²SCAN puts europium's filled 4f states too high, which often closes a gap, and then makes its magnetic order unreliable. In that functional the crystal's electrons nearly fill whole bands, so the real one may well be a semiconductor.", "r²SCAN+rVV10 can choose the wrong magnetic order in a metal."]}, "run_times": {"relaxation_and_ground_state": ["The learned potential PET-OMat, first guess at the structure, which DFT may not use (72 atoms): 38 s on 4 vCPUs (AMD EPYC).", "r²SCAN+rVV10 single point, 23 runs (spin-polarised): from 35 s to 1.9 min (both of those: 72 atoms, 60 k-points, light settings) on 16 vCPUs (AMD EPYC), summing to 27 min.", "r²SCAN+rVV10 relaxation, 7 runs (spin-polarised): from 1.7 min (72 atoms, 80 k-points, 2 steps) to 8.0 min (144 atoms, 96 k-points, 2 steps) on 16 vCPUs (AMD EPYC), summing to 29 min.", "r²SCAN+rVV10 single point with band energies, 2 runs (72 atoms, 192 k-points, spin-polarised): 3.6 min (bands at 52 k-points) and 4.7 min (bands at 238 k-points) on 16 vCPUs (AMD EPYC).", "Together these used 17 vCPU-hours."]}}